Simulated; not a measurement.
{"formula": "YMgZn", "space_group": "P-62m", "property": "relaxed structure and formation energy", "method": {"name": "r²SCAN", "program": "dft", "known_error": "On alloys and other crystals with few anions or none in our tests, it missed measured formation enthalpies by 0.05 eV per atom and volumes by 1.5% on average."}, "notes": ["A learned potential took the relaxation's first steps, and DFT finished it. No distortion of lower symmetry was looked for, except any that an order of spins or orbitals brings, so the crystal may be unstable against one.", "The hull is built from a list of measured and predicted phases of these elements, in the same method. Most of those were relaxed by a learned potential and then loosely by DFT, which in a few left the potential's cell as it was.", "In our tests the cohesive energies of 22 transition metals missed by 0.4 eV per atom on average, and a compound carries its elements' errors in proportion.", "The states at the Fermi level are averaged over about 0.1 eV.", "A label such as Zn1 counts that element's sites, in the structure's order.", "Our list of phases has no other structure of this formula, so none was compared."], "structure": {"cell": {"a": 7.583, "c": 4.09}, "sites": [["Y", "3f", 0.4135, 0, 0], ["Mg", "3g", 0.7542, 0, 0.5], ["Zn", "1a", 0, 0, 0], ["Zn", "2d", "1/3", "2/3", 0.5]], "relaxed_in": "r²SCAN", "before_relaxation": {"source": "a calculated one from the Materials Project", "space_group": "P-62m", "cell": {"a": 7.498, "c": 4.174}, "sites": [["Y", "3f", 0.413, 0, 0], ["Mg", "3g", 0.7566, 0, 0.5], ["Zn", "1a", 0, 0, 0], ["Zn", "2d", "1/3", "2/3", 0.5]]}}, "values": {"formation_energy_eV_per_atom": -0.317, "energy_above_hull_meV_per_atom": 0, "cohesive_energy_eV_per_atom": 2.75, "band_gap_eV": 0.0, "states_at_fermi_level_per_eV_per_atom": 0.71, "unenhanced_sommerfeld_coefficient_mJ_per_K2_per_mol_of_atoms": 1.67, "density_g_per_cm3": 4.37, "volume_Å3_per_atom": 22.63, "magnetic_order": "none", "dimensions_of_bonding": 3, "is_polar": false, "nearest_neighbours_Å": {"Mg–Zn": 2.77, "Y–Zn": 3.07}, "neighbours": {"Y": "5 Zn (4 at 3.07 and 1 at 3.14 Å) and 6 Mg (2 at 3.29 and 4 at 3.41 Å)", "Mg": "4 Zn (2 at 2.77 and 2 at 2.92 Å), 2 Mg at 3.23 Å and 6 Y (2 at 3.29 and 4 at 3.41 Å)", "Zn1": "6 Mg at 2.77 Å and 3 Y at 3.14 Å", "Zn2": "3 Mg at 2.92 Å and 6 Y at 3.07 Å"}, "shortest_distances_of_other_pairs_Å": {"Y–Y": 3.96}, "lowest_mixture_of_other_formulas": [{"formula": "Y5Mg8Zn5", "space_group": "Pmma", "share_of_atoms": 0.545, "formation_energy_eV_per_atom": -0.266, "structure_is_by_analogy": true}, {"formula": "Y2MgZn2", "space_group": "P4/mbm", "share_of_atoms": 0.455, "formation_energy_eV_per_atom": -0.339, "structure_is_from": "Alexandria"}], "energy_above_that_mixture_meV_per_atom": -18}, "notes_on_the_results": {"notes": ["The formation energy is relative to hcp Y (ferromagnetic in r²SCAN, unlike the real metal; the moments lower it by about 40 meV per atom), hcp Mg and hcp Zn.", "The relaxed crystal is itself among the listed phases, one from the Materials Project, and the Materials Project or the COD lists a sample in its space group.", "No lower state came from starting with parallel or opposed spins."]}, "run_times": {"relaxation_and_ground_state": ["r²SCAN single point, 10 runs (9 atoms): from 12 s (250 k-points, light settings) to 91 s (225 k-points, spin-polarised, light settings) on 4 vCPUs, summing to 6.0 min.", "r²SCAN single point, 4 runs (18 atoms, spin-polarised, light settings): from 15 s (5×5×5 k-mesh) to 99 s (162 k-points) on 16 vCPUs (AMD EPYC), summing to 3.9 min.", "r²SCAN relaxation (9 atoms, 225 k-points, 8 steps): 2.2 min on 4 vCPUs (AMD EPYC).", "r²SCAN relaxation (9 atoms, 588 k-points, 8 steps): 27 s on 16 vCPUs (AMD EPYC).", "r²SCAN single point with band energies (9 atoms, 270 k-points, bands at 120 k-points): 15 s on 16 vCPUs (Intel Xeon).", "Together these used 1.8 vCPU-hours."]}}